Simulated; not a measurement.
{"formula": "In2Ge2O7", "space_group": "C2/m", "property": "orbital make-up of the electronic states", "method": {"name": "r²SCAN, with Löwdin's projections of the states", "program": "our DFT code", "known_error": "In our tests on 61 crystals, our DFT code and VASP agreed within 0.05 eV on a centre and 1 point on a share nine times in ten, but another choice of orbitals often changes a share by 10 to 60% of itself, and typically moves a centre by 0.1 eV, or by 0.3 for an early metal's d and 0.7 for a metal's p."}, "notes": ["Our DFT code projects the states on free atoms' orbitals, made orthogonal by Löwdin's method, and our own script averages over energy, so counts and shares are approximate.", "A shell's centre is the mean energy of the middle 80% of its filled states, over all its element's atoms, and its marks are the means around their 10% and 90% points. Its count includes its share of the bonds, so a formally empty shell has one too.", "What a shell has below the lowest energy that is counted, as in the 2s bands of N, O and F, is left out, so its count can be short.", "Energies are from the valence-band top, and states are counted down to −12 eV, or −17 for In 5s and Ge 4s. A shell may have gaps between its marks, so its centre is a mean and needn't be a level. Weight in a distant band can pull a mark far out, and the centre too.", "The shares of the highest filled and the lowest empty state are means over any states that are degenerate with them. Those within 0.3 eV can differ, since a flatter band nearby can outweigh that state.", "The rest of the states lies in shells that aren't named, such as most elements' outer s, or in no orbital, as between the atoms.", "These states are calculated without spin–orbit coupling, which would split In 5p.", "The remaining notes are on the crystal's structure and ground state.", "The gap in r²SCAN is typically 20 to 30% too narrow, by our tests."], "values": {"filled_shells": {"In 5s": {"electrons_per_atom": 0.5, "centre_eV": -4.74, "lower_mark_eV": -6.3, "upper_mark_eV": -2.6}, "In 5p": {"electrons_per_atom": 0.7, "centre_eV": -2.89, "lower_mark_eV": -5.0, "upper_mark_eV": -1.3}, "Ge 4s": {"electrons_per_atom": 0.5, "centre_eV": -6.93, "lower_mark_eV": -8.7, "upper_mark_eV": -4.3}, "Ge 4p": {"electrons_per_atom": 1.0, "centre_eV": -3.75, "lower_mark_eV": -5.8, "upper_mark_eV": -1.9}, "O 2p": {"electrons_per_atom": 5.0, "centre_eV": -2.01, "lower_mark_eV": -5.3, "upper_mark_eV": -0.3}}, "shares_within_0.3_eV_of_the_valence_band_top_percent": {"O 2p": 97, "the rest": 2}, "shares_within_0.3_eV_of_the_conduction_band_bottom_percent": {"In 5s": 46, "Ge 4s": 19, "O 2p": 5, "In 5p": 2, "Ge 4p": 1, "the rest": 27}, "shares_of_the_highest_filled_state_percent": {"O 2p": 98, "In 5p": 1, "the rest": 1}, "shares_of_the_lowest_empty_state_percent": {"In 5s": 50, "Ge 4s": 21, "O 2p": 1, "In 5p": 1, "the rest": 28}}, "structure": {"cell": {"a": 6.7, "b": 8.825, "c": 4.944, "beta": 102.47}, "sites": [["In", "4g", 0, 0.3072, 0], ["Ge", "4i", 0.2338, 0, 0.407], ["O", "2c", 0, 0, 0.5], ["O", "4i", 0.4087, 0, 0.7269], ["O", "8j", 0.2399, 0.1654, 0.2116]], "relaxed_in": "r²SCAN", "starting_structure": "a measured one from the Crystallography Open Database"}, "ground_state": {"method": "r²SCAN", "program": "our DFT code", "energy_above_hull_meV_per_atom": 0, "magnetic_order": "none"}, "run_times": {"this_property": ["Our DFT code, r²SCAN single point with density of states (11 atoms, 5×5×5 k-mesh, 1,452-point k-mesh for the density of states): 10 s on 16 vCPUs (AMD EPYC)."]}}